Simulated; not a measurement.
{"formula": "BiFeO3", "space_group": "C2/c", "property": "magnetic ordering temperature, exchange couplings and magnons", "method": {"name": "r²SCAN linear response, with a classical Monte Carlo", "program": "The DFT code and UppASD 6.0.2", "known_error": "On insulators it came within a fifth of the measured ordering temperature for 10 of 16 in our first test, but within a quarter for only 3 of 11 in a second, where it gave 0.5 to 5 times the measured one."}, "notes": ["The spins are turned slightly, with all the electrons free to relax, and the energy is mapped on E = −Σ J e·e over pairs of unit vectors, so a positive J favours parallel spins.", "The response is on a k-mesh of 75 points, with 212 empty bands and a smearing of 0.05 eV.", "The response leaves out the U with which the crystal was relaxed.", "The Curie–Weiss temperature is much rougher than an ordering temperature, and can have the wrong sign where couplings compete.", "A coupling's neighbours are the number of such pairs that an atom of its first site has, on average.", "With the same couplings, quantum spins S would have mean-field and Curie–Weiss temperatures (S + 1)/S times as large as these classical ones.", "For Cr, Mn, Fe and Ni, r²SCAN's couplings are about 1.1 to 1.7 times too strong (judging by Alaei et al., arXiv:2504.15764). Classical spins order too low, which partly hides that in the temperature.", "An element's sites are numbered as they come in the structure.", "The values leave out spin–orbit coupling.", "The remaining notes are on the crystal's structure and ground state.", "In our tests on oxides, the gap in r²SCAN with a U missed measured ones by 0.5 eV on average, and was about as often too wide as too narrow.", "With spin–orbit coupling a gap in r²SCAN+U is usually too narrow, so it needn't be nearer the real one than the gap without.", "r²SCAN+U can choose the wrong magnetic order, or give one to a crystal that really has none."], "structure": {"cell": {"a": 9.579, "b": 5.626, "c": 9.733, "beta": 108.57}, "sites": [["Bi", "8f", 0.1338, 0.1976, 0.6324], ["Fe", "4c", 0.25, 0.25, 0], ["Fe", "4e", 0, 0.2482, 0.25], ["O", "8f", 0.0857, 0.1904, 0.0866], ["O", "8f", 0.1457, 0.0303, 0.8408], ["O", "8f", 0.154, 0.4668, 0.3671]], "relaxed_in": "r²SCAN+U (U = 2.5 eV on Fe)", "starting_structure": "a calculated one from the Alexandria database"}, "values": {"curie_temperature_K": 596, "mean_field_temperature_K": 820, "curie_weiss_temperature_K": -801, "model_keeps_the_order": true, "magnon_bandwidth_meV": 97, "mean_spins_with_what_they_induce_μB": {"Fe1": 4.72, "Fe2": 4.72}, "chief_couplings": [{"pair": "Fe1–Fe2", "distance_Å": 3.92, "neighbours": 2, "spins": "opposed", "J_meV": -35.3}, {"pair": "Fe1–Fe2", "distance_Å": 3.98, "neighbours": 2, "spins": "opposed", "J_meV": -40.0}, {"pair": "Fe1–Fe2", "distance_Å": 3.98, "neighbours": 2, "spins": "opposed", "J_meV": -29.0}, {"pair": "Fe1–Fe1", "distance_Å": 5.63, "neighbours": 6, "spins": "parallel", "J_meV": -1.1}, {"pair": "Fe1–Fe1", "distance_Å": 5.63, "neighbours": 2, "spins": "parallel", "J_meV": -0.2}]}, "measured": ["Measured on FeBiO3 (R3c): highest magnon energy 72.5 meV (at 5 K, by inelastic neutron scattering, on co-aligned single crystals)."], "ground_state": {"method": "r²SCAN+U", "program": "dft", "energy_above_hull_meV_per_atom": 14, "magnetic_order": "ferrimagnetic"}, "notes_on_the_results": {"notes": ["In this calculation it is an insulator.", "All of one atom's couplings add up to: Fe1 +204, Fe2 +220 meV. In such a sum each counts as positive where it favours this order. The model fades them out between 7 and 14 Å, and each sum is of the faded ones, though the chief couplings are given whole. In the model, parallel spins lie 209 meV per spin above this order, with the structure held.", "In the model this order is stable against every small turn, so no spiral, canting or other order lies lower.", "The magnons are from linear spin-wave theory without anisotropy, and long waves travel at 32 km/s.", "The remaining notes are on the crystal's structure and ground state.", "Another structure of this formula, a measured one (COD 2102909) in space group R3c, lies 11 meV per atom below the crystal.", "Its opposed Fe moments are equal, as in an antiferromagnet, and it counts as ferrimagnetic only because no symmetry relates their sites."]}, "run_times": {"this_property": ["r²SCAN single point (20 atoms, 64 k-points, spin-polarised, light settings): 9 s on 16 vCPUs (AMD EPYC).", "r²SCAN single point with exchange couplings (20 atoms, 75 k-points, spin-polarised): 4.4 min on 16 vCPUs (AMD EPYC).", "UppASD, classical Heisenberg Monte Carlo temperature scan with the model's ground state and spin waves (4 spins and 356 couplings per cell, supercells of some thousands of spins): 31 s on 16 vCPUs (AMD EPYC).", "Together these used 81 vCPU-minutes."]}}